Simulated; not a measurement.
{"subject": "Diffusion of one Cu adatom on bare RuAl(110)", "series": ["Adatoms on bare RuAl(110), in which the adatom changes", "Cu adatoms on bare faces of compounds and semiconductors, in which the substrate changes"], "substrate": "The cell has Al₃₂Ru₃₂ and one adatom, in 11.91 × 10.31 Å at 125°, and is 21.8 Å high. The slab was cut from the bulk crystal, with 4 atomic layers. The lowest 2 are held at the bulk's places. Its lattice constants are r²SCAN+rVV10's. In r²SCAN+rVV10 this slab is slightly lower with weak magnetic moments, which may be an artefact of the functional. The clean slab was relaxed in each semilocal method, also from one random shake, which found nothing lower by over 0.02 eV.", "method": {"rev-vdW-DF2": "Plane-wave PAW in the DFT code, with a cutoff of 420 eV (the middle of a smooth one), 3 × 3 k-points centred on Γ, Gaussian smearing of 0.15 eV extrapolated to zero, and a dipole correction. Sites and saddles were run without spin, unless a test of each found a lower magnetic state. Each site and saddle is converged to 0.03 eV/Å on DFT's own forces, and each saddle's DFT curvature along its path is negative or nearly zero, unless a doubt says otherwise. Forces had an SCF tolerance of 1e-6 eV an atom, which is looser than the default. Each energy had the default, and the program's search for lower electronic states. In a magnetic slab that search keeps the order of the slab's moments.", "r²SCAN+rVV10": "Converged in the same way in the same cell, with a cutoff of 450 eV. Its points began at rev-vdW-DF2's, and it had no search of its own for other sites or paths.", "RPBE": "Converged in the same way in the same cell, with a cutoff of 420 eV. Its points began at rev-vdW-DF2's, and it had no search of its own for other sites or paths.", "search": "The learned potential PET-MAD-S v1.6.0 and then PET-OMat-S v1.0.0, corrected to this case's 15 rev-vdW-DF2 points, proposed the structures. From 9 unlike places it found 2 sites and traced 2 paths between sites. Exchange with the surface's atoms isn't covered. Every energy here is DFT's, but which sites a saddle joins, and the stability of each point in other directions, rest on that corrected potential.", "left_out": "The energies have no zero-point or thermal part, and no spin–orbit coupling. The cell is neutral, and the surface has no defects but those named."}, "known_errors": ["Against 87 measured barriers on flat faces, mostly of metals, r²SCAN+rVV10's median error is 26% (0.08 eV), more often too high than too low, which misses our mark of 20%. Between cases that share an adatom or a substrate and differ by over 0.1 eV, it has the right order in 169 of 186 pairs, with a mean error of 47% of the mean difference. The measurements have errors too, and those of different laboratories sometimes differ severalfold. Only 9 of them aren't on metals (Ge(001), Si(001), TiO2(110), graphene), and there the median error is 31% (0.09 eV), or 26% in PBEsol.", "Against 26 measured adsorption energies of metal atoms, nearly all on metals, r²SCAN+rVV10's median error is 26% (0.53 eV; always guessing the measured median gives 15%), and it binds too strongly in 21. That misses our mark of 10%.", "A harder search from other starts, begun on another potential, was made for 19 random cases of this sort (4 slower ones, on the less symmetric faces above all, had not ended, and may do worse). It changed 1 of 18 barriers by over 0.03 eV (+0.12 eV), and 3 more had a value in only one of the searches. Rearranged structures are only met by chance, and it met one over 0.1 eV below the usual search's lowest in 4 of those cases. In one its lowest site was 0.1 eV (3%) lower.", "Thicker or wider slabs of this sort weren't tried with an adatom."], "meanings": "An adsorption energy is from the clean slab and the free atom, and is negative where the atom binds. A barrier for hopping is the highest saddle on the lowest route that was found from the adatom's lowest site to a copy of it, less that site's energy. A structure counts as rearranged, and not as a site, if an atom of the slab has left its place, or if the adatom lies over 2 Å below where it would touch the slab from above (by covalent radii).", "doubts": ["Some of these results are doubtful; see the notes after them."], "energies_eV": {"barrier for hopping, in the easiest direction": {"rev-vdW-DF2": 0.353, "r²SCAN+rVV10": 0.373, "RPBE": 0.321}, "adsorption energy": {"rev-vdW-DF2": -3.158, "r²SCAN+rVV10": -3.475, "RPBE": -2.677}}, "agreement_between_methods": ["The barrier for hopping spans 0.052 eV among these 3 methods, or 15% of their mean size.", "The adsorption energy spans 0.798 eV among these 3 methods, or 26% of their mean size.", "They agree on the sign of each energy that more than one of them gives."], "rates_per_second": {"about": "At 25, 100, 250 and 400 °C, for crossing one copy of that saddle from the site that its barrier counts from, by transition-state theory with no tunnelling or recrossing. Every method takes rev-vdW-DF2's prefactors, which treat the adatom alone, on a held slab, as a quantum harmonic oscillator. The prefactors haven't been checked against measurements, and an error of 0.1 eV in a barrier changes a rate 49-fold at 25 °C and 5.6-fold at 400 °C.", "hopping, in the easiest direction": {"prefactor": "8.3e11, 8.3e11, 8.3e11, 8.3e11 (from vibrations of 0.7, 3.5 and 5.4 THz at the site, and 2.9 and 5.5 THz across the saddle)", "rev-vdW-DF2": "8.9e5, 1.4e7, 3.3e8, 1.9e9", "r²SCAN+rVV10": "4.1e5, 7.6e6, 2.1e8, 1.3e9", "RPBE": "3.1e6, 3.8e7, 6.7e8, 3.3e9", "fastest_over_slowest": "7.6, 5, 3.2, 2.5"}}, "routes_in_rev-vdW-DF2": {"barrier for hopping, in the easiest direction": "Routes of this height span the whole plane. On the corrected potential one of them has 1 move, of 3.0 Å, and advances by (3.0, 0.0) Å."}, "sites_and_saddles_in_rev-vdW-DF2": {"lowest site": {"nearest_neighbours_A": "2 Ru at 2.46", "height_over_the_clean_slab's_outermost_atom_A": 1.91, "most_displaced_atom_of_the_slab": "Ru, by 0.05 Å", "adatom's_Bader_charge_e": -0.08, "adatom's_Hirshfeld_moment_muB": 0.0, "change_in_the_work_function_eV": -0.2, "atoms_around_the_adatom_A": "Cu 0.00 0.00 0.00; Ru 1.54 -0.03 -1.92; Ru -1.54 -0.03 -1.92; Al 0.00 2.06 -1.87; Al 0.00 -2.12 -1.87; Al 0.00 -0.03 -4.03; Al -2.98 2.09 -1.90; Al 2.98 2.09 -1.90; Al -2.98 -2.15 -1.90; Al 2.98 -2.15 -1.90"}, "saddle of the hop": {"energy_over_the_lowest_site_eV": 0.353, "nearest_neighbours_A": "1 Ru at 2.41, 1 Al at 2.41", "height_over_the_clean_slab's_outermost_atom_A": 1.94, "most_displaced_atom_of_the_slab": "Al, by 0.10 Å", "adatom's_Bader_charge_e": -0.25, "adatom's_Hirshfeld_moment_muB": 0.0, "change_in_the_work_function_eV": -0.23, "adatom's_rough_share_of_the_motion_along_the_path": 0.96, "atoms_around_the_adatom_A": "Cu 0.00 0.00 0.00; Ru 0.54 -1.25 -1.99; Al -0.97 0.94 -2.00; Al 2.01 0.86 -1.89; Ru -2.39 -1.23 -1.93; Ru 0.56 3.00 -1.96; Al -0.94 -3.36 -1.93; Ru 0.56 0.86 -4.07"}, "other site 1": {"energy_over_the_lowest_site_eV": 0.176, "nearest_neighbours_A": "1 Al at 2.42, 1 Al at 2.43, 2 Ru at 2.65", "height_over_the_clean_slab's_outermost_atom_A": 1.74, "most_displaced_atom_of_the_slab": "Al, by 0.15 Å", "adatom's_Bader_charge_e": -0.37, "adatom's_Hirshfeld_moment_muB": 0.0, "change_in_the_work_function_eV": -0.21, "atoms_around_the_adatom_A": "Cu 0.00 0.00 0.00; Al -1.63 0.00 -1.80; Al 1.63 0.00 -1.80; Ru 0.00 -2.01 -1.72; Ru 0.00 2.02 -1.72; Ru 0.00 0.00 -3.87; Ru -3.03 -2.13 -1.77; Ru 3.03 -2.13 -1.77; Ru -3.03 2.14 -1.77; Ru 3.03 2.14 -1.77"}}, "clean_surface": {"work_function_eV": {"rev-vdW-DF2": 4.91, "r²SCAN+rVV10": 4.83, "RPBE": 4.59}, "top_layer's_d_band_centre_from_the_Fermi_level_eV": {"rev-vdW-DF2": {"Ru": -0.86}}, "largest_Hirshfeld_moment_of_an_atom_muB": {"rev-vdW-DF2": 0.0, "r²SCAN+rVV10": 0.32, "RPBE": 0.0}}, "free_atom": {"moment_muB": {"rev-vdW-DF2": 1.0, "r²SCAN+rVV10": 1.0, "RPBE": 1.0}}, "notes_on_the_results": {"doubts": ["For the lowest site, saddle of the hop and other site 1, the program warned in r²SCAN+rVV10 that a lower magnetic order may exist.", "The clean slab is magnetic in r²SCAN+rVV10 (up to 0.32 μB on an atom), but not in rev-vdW-DF2 and RPBE. That magnetism may be an error of the functional, which its values then carry."]}, "run_times": ["r²SCAN+rVV10 relaxation of a clean slab (64 atoms): 1,254 s on 16 vCPUs (AMD EPYC).", "rev-vdW-DF2 relaxation of a clean slab, 2 runs (64 atoms): 90 to 283 s each on 16 vCPUs (AMD EPYC).", "search for sites and paths on the learned potential PET-MAD-S v1.6.0 (65 atoms): 114 s on 8 vCPUs (AMD EPYC).", "rev-vdW-DF2 single points that steer the search in the DFT code, 3 runs (65 atoms): 98 to 200 s each on 16 vCPUs (AMD EPYC 9755, Intel Xeon).", "search for sites and paths on the learned potential PET-OMat-S v1.0.0, corrected to the DFT points so far, 2 runs (65 atoms): 224 to 237 s each on 8 vCPUs (AMD EPYC).", "rev-vdW-DF2 points that settle a minimum, and its search for lower states, in the DFT code, 2 runs (65 atoms): 335 to 542 s each on 16 vCPUs (AMD EPYC 9755, Intel Xeon).", "rev-vdW-DF2 points that settle a saddle, and its search for lower states, in the DFT code (65 atoms): 344 s on 16 vCPUs (Intel Xeon 6975P-C).", "rev-vdW-DF2 single point of a clean slab, with the search for lower states, in the DFT code (64 atoms): 183 s on 16 vCPUs (AMD EPYC).", "rev-vdW-DF2 states of a free atom in the DFT code (1 atoms): 23 s on 8 vCPUs (AMD EPYC).", "rev-vdW-DF2 single points for the adatom's vibrations in the DFT code, 2 runs (65 atoms): 163 to 385 s each on 16 vCPUs (AMD EPYC, Intel Xeon).", "r²SCAN+rVV10 single point of a clean slab, with the search for lower states, in the DFT code (64 atoms): 363 s on 16 vCPUs (AMD EPYC).", "r²SCAN+rVV10 states of a free atom in the DFT code (1 atoms): 31 s on 8 vCPUs (AMD EPYC).", "r²SCAN+rVV10 points that settle a minimum, and its search for lower states, in the DFT code, 2 runs (65 atoms): 709 to 744 s each on 16 vCPUs (AMD EPYC 9755, Intel Xeon).", "r²SCAN+rVV10 points that settle a saddle, and its search for lower states, in the DFT code (65 atoms): 845 s on 16 vCPUs (AMD EPYC 9755).", "RPBE relaxation of a clean slab, 2 runs (64 atoms): 79 to 199 s each on 16 vCPUs (AMD EPYC).", "RPBE single point of a clean slab, with the search for lower states, in the DFT code (64 atoms): 186 s on 16 vCPUs (AMD EPYC).", "RPBE states of a free atom in the DFT code (1 atoms): 11 s on 8 vCPUs (AMD EPYC).", "RPBE points that settle a minimum, and its search for lower states, in the DFT code, 2 runs (65 atoms): 144 to 386 s each on 16 vCPUs (AMD EPYC, Intel Xeon).", "RPBE points that settle a saddle, and its search for lower states, in the DFT code (65 atoms): 175 s on 16 vCPUs (AMD EPYC)."]}